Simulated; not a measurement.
{"formula": "Mn7Fe(PO4)12", "space_group": "P1", "property": "Bader charges", "method": {"name": "r²SCAN+U (U = 1.7 eV on Mn and 2.5 eV on Fe), with Bader's analysis of the density", "program": "our DFT code", "known_error": "In our tests on over 100 crystals, our DFT code's and VASP's mean charges of an element differed by 0.01 e in the median, and by about 0.3 e at most, in perchlorates, where our DFT code's match a calculation with all the electrons."}, "notes": ["Sites are numbered by element in the order of the structure's list, and are given only where an element's atoms differ by 0.05 e or more.", "A Bader charge is not an oxidation state: in a salt it's usually smaller, and in an alloy it also counts how the atoms share the space.", "Our own script averages the atoms' charges, and gives any maximum of the density on a bond between two like atoms of a non-metal or metalloid to those atoms.", "Electrons between the atoms, as in an electride, count as an atom's unless the density has a maximum there.", "The remaining notes are on the crystal's structure and ground state.", "r²SCAN+U can choose the wrong magnetic order, or give one to a crystal that really has none."], "caution": "The crystal's structure or ground state is in some doubt; see the notes after the results.", "structure": {"cell": {"a": 8.374, "b": 8.116, "c": 11.435, "alpha": 90.96, "beta": 90.15, "gamma": 90.07}, "sites": [["Mn", "1a", 0, 0, 0], ["Mn", "1a", -0.0015, 0.5009, 0.2676], ["Mn", "1a", 0.058, 0.5052, 0.7693], ["Mn", "1a", 0.0565, 1.0012, 0.5024], ["Mn", "1a", 0.4985, 0.502, 1.0027], ["Mn", "1a", 0.5552, 0.0043, 0.766], ["Mn", "1a", 0.5592, 0.4979, 0.5001], ["Fe", "1a", 0.4991, 1.0029, 0.2684], ["P", "1a", 0.1417, 0.8595, 0.2362], ["P", "1a", 0.1437, 0.3618, 0.0292], ["P", "1a", 0.2757, 0.2866, 0.378], ["P", "1a", 0.2796, 0.7875, 0.8763], ["P", "1a", 0.4106, 0.3593, 0.7363], ["P", "1a", 0.4117, 0.8607, 0.5291], ["P", "1a", 0.6466, 0.1473, 0.0322], ["P", "1a", 0.6442, 0.6378, 0.2426], ["P", "1a", 0.7773, 0.7167, 0.8937], ["P", "1a", 0.7793, 0.2173, 0.3955], ["P", "1a", 0.9135, 0.1411, 0.7405], ["P", "1a", 0.9108, 0.6453, 0.5328], ["O", "1a", 0.0467, 0.98, 0.1611], ["O", "1a", 0.028, 0.3785, 0.1312], ["O", "1a", 0.0285, 0.1233, 0.6387], ["O", "1a", 0.0045, 0.5241, 0.6089], ["O", "1a", 0.0895, 0.4732, 0.9291], ["O", "1a", 0.1042, 0.8897, 0.364], ["O", "1a", 0.0975, 0.6824, 0.1981], ["O", "1a", 0.1476, 0.1795, -0.0098], ["O", "1a", 0.151, 0.1909, 0.4454], ["O", "1a", 0.2023, 0.6851, 0.776], ["O", "1a", 0.2002, 0.4402, 0.3243], ["O", "1a", 0.1573, 0.8429, 0.9685], ["O", "1a", 0.2288, 0.3732, 0.7185], ["O", "1a", 0.2455, 0.9147, 0.5694], ["O", "1a", 0.3242, 0.8654, 0.2181], ["O", "1a", 0.3093, 0.4191, 0.0691], ["O", "1a", 0.3995, 0.3422, 0.4685], ["O", "1a", 0.356, 0.9394, 0.8229], ["O", "1a", 0.3459, 0.1874, 0.2739], ["O", "1a", 0.4031, 0.6894, 0.9434], ["O", "1a", 0.4122, 0.68, 0.4882], ["O", "1a", 0.4522, 0.1818, 0.6986], ["O", "1a", 0.451, 0.3884, 0.8646], ["O", "1a", 0.4641, 0.9795, 0.4326], ["O", "1a", 0.5275, 0.6224, 0.1404], ["O", "1a", 0.5548, 0.022, 0.1052], ["O", "1a", 0.5066, 0.4797, 0.6616], ["O", "1a", 0.5296, 0.8789, 0.6309], ["O", "1a", 0.6002, 0.1181, 0.9046], ["O", "1a", 0.5926, 0.5211, 0.34], ["O", "1a", 0.6022, 0.3226, 0.0702], ["O", "1a", 0.6489, 0.8182, 0.2834], ["O", "1a", 0.7063, 0.3186, 0.497], ["O", "1a", 0.6556, 0.8216, 0.8295], ["O", "1a", 0.6984, 0.5654, 0.9456], ["O", "1a", 0.6588, 0.1654, 0.3006], ["O", "1a", 0.7453, 0.0893, 0.7018], ["O", "1a", 0.7289, 0.633, 0.5495], ["O", "1a", 0.8292, 0.1363, 0.0433], ["O", "1a", 0.81, 0.5829, 0.2001], ["O", "1a", 0.8982, 0.6604, 0.8017], ["O", "1a", 0.8562, 0.0637, 0.4457], ["O", "1a", 0.9048, 0.3128, 0.3265], ["O", "1a", 0.853, 0.8192, 0.9949], ["O", "1a", 0.912, 0.3238, 0.7801], ["O", "1a", 0.9541, 0.8221, 0.5703], ["O", "1a", 0.9527, 0.6145, 0.4052], ["O", "1a", 0.9677, 0.0289, 0.8395]], "relaxed_in": "r²SCAN+U (U = 1.7 eV on Mn and 2.5 eV on Fe)", "starting_structure": "a calculated one from the Materials Project"}, "values": {"mean_charges_e": {"Mn": 2.17, "Fe": 2.1, "P": 3.9, "O": -1.33}, "charges_of_unlike_sites_e": {"O1": -1.35, "O2": -1.35, "O3": -1.35, "O4": -1.33, "O5": -1.34, "O6": -1.41, "O7": -1.28, "O8": -1.34, "O9": -1.36, "O10": -1.32, "O11": -1.3, "O12": -1.33, "O13": -1.32, "O14": -1.32, "O15": -1.3, "O16": -1.32, "O17": -1.34, "O18": -1.36, "O19": -1.31, "O20": -1.35, "O21": -1.36, "O22": -1.31, "O23": -1.4, "O24": -1.33, "O25": -1.33, "O26": -1.34, "O27": -1.34, "O28": -1.32, "O29": -1.34, "O30": -1.36, "O31": -1.33, "O32": -1.36, "O33": -1.35, "O34": -1.33, "O35": -1.36, "O36": -1.32, "O37": -1.3, "O38": -1.33, "O39": -1.33, "O40": -1.29, "O41": -1.35, "O42": -1.35, "O43": -1.3, "O44": -1.3, "O45": -1.3, "O46": -1.32, "O47": -1.41, "O48": -1.35}, "mean_basin_volumes_Å3": {"Mn": 6.5, "Fe": 6.9, "P": 2.8, "O": 14.4}}, "ground_state": {"method": "r²SCAN+U", "program": "our DFT code", "energy_above_hull_meV_per_atom": 97, "magnetic_order": "ferrimagnetic", "kind_of_order_is_decided_in_this_method": false}, "notes_on_the_results": {"notes": ["The remaining notes are on the crystal's structure and ground state.", "The crystal's relaxation moved far from the starting structure.", "The magnetic order is undecided, since the lowest states are too close to rank with confidence.", "The ground state's Fermi level lies about 0.5 eV below a gap of about 1.5 eV, with 5 holes between them for every 68 atoms.", "The crystal comes out as a metal with its U, which suits insulators: a U favours moments, and an order of charges or orbitals that would open a gap can be missed."]}, "run_times": {"this_property": ["Our DFT code, r²SCAN+U single point with Bader charges (68 atoms, 144 k-points, spin-polarised): 25 min on 32 vCPUs (Intel Xeon)."]}}